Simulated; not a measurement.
{"formula": "TlI3", "space_group": "Pnma", "property": "dielectric response", "method": {"name": "r²SCAN perturbation theory for the field, and r²SCAN+rVV10 finite displacements for the vibrations, at 0 K", "program": "dft", "known_error": "In our tests against measurements, in r²SCAN, electronic permittivities of main-group and closed-shell compounds were typically 4% too high (65 crystals), and static ones from 20 to 40 were 16% off (20, mostly measured at room temperature)."}, "notes": ["The indices and the reflectance, at normal incidence, hold well below the gap and above the vibrations, and the polarisability is by Clausius and Mossotti's relation. A single permittivity is a mean over directions, and the single index and the reflectance follow from the mean electronic permittivity. The principal indices are listed lowest first, and the birefringence is their spread.", "Tensors have x along a and y in the plane of a and b, and a Born tensor is that of the atom at its site's listed position, with a row for each direction of the field. An element's sites are numbered in the structure's order.", "The listed frequencies are harmonic, at Γ and transverse, with each degenerate set given once. Stability away from Γ wasn't calculated.", "The values leave out spin–orbit coupling.", "The remaining notes are on the crystal's structure and ground state.", "The gap of a halide in r²SCAN+rVV10 is typically 25 to 35% too narrow, by our tests.", "With spin–orbit coupling a gap in r²SCAN+rVV10 is usually too narrow, so it needn't be nearer the real one than the gap without."], "structure": {"cell": {"a": 10.451, "b": 6.35, "c": 9.499}, "sites": [["Tl", "4c", 0.1682, 0.25, 0.0251], ["I", "4c", 0.1239, 0.25, 0.5421], ["I", "4c", 0.3497, 0.25, 0.3423], ["I", "4c", 0.4153, 0.25, 0.7633]], "relaxed_in": "r²SCAN+rVV10", "starting_structure": "a calculated one from the Materials Project"}, "values": {"static_permittivity": 20.6, "electronic_permittivity": 6.55, "ionic_permittivity": 14.1, "refractive_index": 2.56, "principal_refractive_indices": [2.139, 2.572, 2.911], "birefringence": 0.771, "reflectance_below_the_gap": 0.192, "electronic_polarisability_Å3_per_formula_unit": 24.4, "static_permittivity_tensor": [[26.2, 0, 0], [0, 15.0, 0], [0, 0, 20.7]], "electronic_permittivity_tensor": [[8.47, 0, 0], [0, 4.58, 0], [0, 0, 6.61]], "born_charges_e": [{"site": "Tl", "mean": 2.12, "tensor": [[2.2, 0, -0.95], [0, 2.13, 0], [0.49, 0, 2.03]]}, {"site": "I1", "mean": 0.74, "tensor": [[1.62, 0, -2.82], [0, -0.57, 0], [-2.47, 0, 1.17]]}, {"site": "I2", "mean": -1.82, "tensor": [[-2.54, 0, 0.81], [0, -1.04, 0], [0.74, 0, -1.88]]}, {"site": "I3", "mean": -1.04, "tensor": [[-1.29, 0, -0.04], [0, -0.52, 0], [0.05, 0, -1.31]]}], "infrared_active_frequencies_cm-1": [24, 27, 31, 31, 35, 50, 50, 60, 63, 64, 75, 80, 80, 106, 108, 148, 154], "permittivity_that_each_adds": [0.52, 0.0, 2.91, 3.34, 4.36, 0.64, 0.72, 0.14, 0.05, 0.28, 0.03, 0.0, 0.0, 0.28, 0.31, 0.22, 0.3], "other_optical_frequencies_cm-1": [21, 21, 23, 23, 29, 29, 34, 39, 41, 41, 45, 51, 51, 53, 55, 56, 58, 65, 67, 76, 77, 78, 78, 78, 102, 107, 145, 150], "highest_polar_longitudinal_frequency_cm-1": 163}, "ground_state": {"method": "r²SCAN+rVV10", "program": "dft", "energy_above_hull_meV_per_atom": 0, "magnetic_order": "none"}, "notes_on_the_results": {"notes": ["Of the 14.1 that the ions add to the mean permittivity, 4.36 comes from the vibration at 35 cm⁻¹ (kinetic energy 74% Tl and 26% I), 3.34 from that at 31 cm⁻¹ (63% Tl and 37% I) and 2.91 from that at 31 cm⁻¹ (68% Tl and 32% I). The lowest vibration that adds 0.1 or more is at 24 cm⁻¹ (69% Tl and 31% I), and adds 0.52. The polar vibrations' mean frequency, weighted by what each adds and taken over inverse squares, is 35 cm⁻¹.", "The lowest optical vibration's kinetic energy is 91% Tl, and the highest one's 99% I.", "The structure's symmetry forbids piezoelectricity."]}, "run_times": {"this_property": ["r²SCAN+rVV10 finite-difference Γ-point phonons with their ground state (16 atoms, 24 k-points): 99 s on 16 vCPUs (AMD EPYC).", "r²SCAN DFPT permittivity and Born charges with their ground state (16 atoms, 24 k-points, further k-points of its own for the field's response): 20 s on 16 vCPUs (AMD EPYC).", "Together these used 32 vCPU-minutes."]}}